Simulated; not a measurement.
{"material": "amorphous SiO₂/largely crystalline HfO₂ with an oxide layer of 50% La and 50% Nb, at 10.9×10¹⁴ cations/cm²", "family": "thinner and thicker dipole layers between amorphous silica and largely crystalline hafnia", "design": {"dopant": "La", "codopant": "Nb", "share": 50, "cations": 12}, "added_cations_1e14_per_cm2": {"La": 5.44, "Nb": 5.44}, "method": "Learned potentials made this structure. NEP89 quenched the two films, and PET-MAD relaxed them, and then, with every mass set to 25 u, melted the middle of the stack at 5000 K, held it at 3200 K for 4.5 ps, cooled it to 1400 K in 9 ps and then to 100 K, and relaxed it. r²SCAN at 500 eV (PAW, Γ point, dipole correction) then relaxed it for up to 12 steps, towards 0.12 eV/Å. Atoms tagged 0 stayed where the potentials put them, and those tagged 2 moved as one body. The undoped stacks' and crystalline oxides' values were calculated beforehand in the DFT code, with the same PAW files. A threshold shift is the vacuum step of a blank, which is the same stack with a layer of HfO₂, less this stack's. The blank's layer has as many cations as this one. What HSE06 adds to the blank is taken from a blank with eight. No cell was tested for whether bonds still join the silica to the hafnia.", "check_against_measurements": "At this dose the method failed its check. With La, Al and Y, mean shifts from the blank were 0.37 V off, where predicting no shift gives 0.29, though the three came out in the measured order. From the stack with no layer, which wasn't the check's zero, they were 0.20 V off. The measured values were interpolated or scaled from other doses, and the other elements and quantities are unchecked at this one. Measured with La alone, in other stacks: −55 mV for each 10¹⁴/cm² (Suarez-Segovia et al., IEEE Electron Device Letters), and −0.35 V from a cap of unknown dose (Sato et al., VLSI Symposium 2008). No measured shift was compared for Nb.", "limits": "There is no silicon channel, gate metal or fixed charge, and the layer was put at the interface by hand. The potentials have no explicit long-range electrostatics. PET-MAD's energies favour large dipoles more than r²SCAN's do, so it probably exaggerates differences between layers. The slab's free faces can set its gap. The melt's height is fixed by an assumed volume for each oxide, which the added thickness mostly repeats.", "note": "This is one small glass. Its step scatters from glass to glass by 0.6 to 1.2 V, depending on the layer, so only the mean of many is a prediction. A state's shares are as the DFT code divides it among the atoms, and another division would give other shares.", "zero_of_the_shifts": "The blank only adds HfO₂ to HfO₂, which should shift nothing, yet its vacuum step lies 0.41 ± 0.05 V from that of the stack with no layer, for an unknown cause. So the zero of these shifts is unsure by about that much, and those from the blank were mostly more negative than the measured ones.", "threshold_shift_of_all_cells_V": {"mean": -0.447, "standard_error": 0.075, "cells": 128, "mean_from_the_stack_with_no_layer": -0.037}, "r2SCAN": {"vacuum_step_hafnia_less_silica_eV": -0.128, "slab_gap_eV": 3.23, "highest_filled_state_shares": {"O": 0.95, "Si": 0.0, "Hf": 0.05, "La": 0.0, "Nb": 0.0}, "lowest_empty_state_shares": {"O": 0.33, "Si": 0.01, "Hf": 0.02, "La": 0.02, "Nb": 0.61}, "threshold_shift_V": -1.218, "largest_force_left_eV_per_angstrom": 0.112, "dopants": {"La": {"effective_coordination_number": 5.55, "oxygen_bond_angstrom": 2.413, "share_of_its_oxygens_on_Si": 0.26, "share_of_its_oxygens_on_Hf": 0.44}, "Nb": {"effective_coordination_number": 4.72, "oxygen_bond_angstrom": 1.927, "share_of_its_oxygens_on_Si": 0.34, "share_of_its_oxygens_on_Hf": 0.34}}, "Si_O_Si_bridges": 41, "oxygens_on_one_Si": 14, "O_O_bonds": 0}, "HSE06_on_that_structure": {"vacuum_step_hafnia_less_silica_eV": -0.22, "slab_gap_eV": 4.39}, "structure_from_the_learned_potentials": {"cell_angstrom": [10.5, 10.5, 31.0], "elements": "O Si Si Si O O O Si O O O O O O O Si O O Si Si O O Si O O Si O O Si O Si O Si O Si O O O Si O O O O O Si Si O O O Si O O O O Si O O Si O O O O O Si O Si O Si Si Si O O O O Hf O O O Hf Hf O Hf O Hf Hf O O Hf O O O O Hf O O O O Hf Hf O O O Hf O O Hf O O O O Hf O Hf Hf O O Hf Hf Hf O O O O O O O O O Hf O O Hf Hf Hf Hf O O O O Hf O O O O O O O O O La O Nb O O O La La O Nb O Nb O La O O Nb O O O Nb O O O Nb O La O O La O", "tags": "000101011001010100111011011100010111100000010000100101010111101011000101121212111112222212121112122222221121222112121211212212111121221211222111111111111111111111111111111111111111", "positions_angstrom": [[7.743, 0.365, 5.509], [9.655, 6.299, 8.128], [7.18, 1.645, 6.384], [8.295, 6.226, 10.845], [1.966, 5.513, 5.711], [2.738, 4.133, 9.604], [10.245, 7.582, 7.343], [2.169, 8.534, 10.108], [0.929, 2.106, 11.0], [6.762, 8.245, 5.315], [7.498, 1.3, 7.962], [9.693, 0.358, 10.142], [8.402, 5.485, 7.478], [10.489, 0.26, 12.69], [0.429, 5.288, 8.05], [8.077, 8.535, 15.496], [3.124, 0.401, 6.736], [3.268, 7.054, 7.474], [10.122, 9.883, 11.373], [2.93, 5.687, 10.195], [7.798, 4.762, 10.352], [9.973, 4.476, 5.758], [4.249, 5.358, 12.672], [4.736, 6.919, 12.843], [5.882, 6.712, 7.302], [8.985, 6.06, 13.911], [7.1, 7.346, 10.98], [7.056, 9.868, 10.02], [1.796, 0.036, 7.606], [5.55, 1.588, 6.185], [4.544, 6.226, 8.06], [0.847, 9.008, 10.871], [3.195, 3.532, 8.152], [9.294, 6.723, 9.645], [8.294, 3.233, 10.563], [8.874, 8.969, 11.743], [1.156, 2.292, 16.466], [1.057, 1.199, 8.5], [6.973, 10.341, 8.511], [4.412, 6.795, 5.176], [4.245, 4.676, 7.678], [9.366, 8.758, 5.324], [4.045, 2.17, 8.261], [2.9, 5.373, 11.759], [7.913, 9.271, 5.904], [8.308, 4.665, 6.08], [7.144, 5.593, 5.277], [2.264, 9.379, 8.651], [6.954, 4.991, 17.808], [2.872, 6.86, 5.896], [5.365, 10.351, 8.153], [4.41, 6.225, 9.671], [7.734, 9.245, 7.553], [3.357, 8.684, 11.265], [6.051, 6.814, 5.69], [9.457, 2.84, 9.445], [7.751, 3.126, 6.054], [7.321, 8.926, 11.316], [1.909, 4.87, 16.122], [0.578, 9.308, 19.926], [10.492, 6.037, 14.473], [1.903, 3.441, 7.14], [9.675, 1.957, 14.708], [0.908, 4.65, 6.617], [1.951, 6.925, 9.84], [3.613, 8.171, 12.858], [0.64, 10.018, 6.635], [0.274, 8.526, 6.144], [4.538, 0.976, 7.303], [0.063, 1.662, 9.694], [1.712, 7.989, 5.506], [6.45, 9.658, 12.463], [3.724, 6.917, 15.633], [2.07, 5.931, 24.003], [3.814, 3.236, 19.592], [10.043, 2.436, 23.797], [1.346, 7.81, 16.219], [2.071, 9.432, 24.006], [5.997, 2.367, 21.571], [5.024, 6.029, 21.597], [4.12, 2.013, 21.058], [10.07, 6.001, 21.276], [7.98, 2.677, 21.109], [3.537, 9.43, 25.403], [6.201, 0.688, 24.302], [7.316, 2.439, 24.004], [4.788, 5.937, 23.819], [6.201, 7.686, 24.302], [9.868, 2.583, 19.489], [4.832, 0.684, 25.776], [9.099, 3.625, 17.147], [7.647, 4.188, 25.82], [10.159, 9.418, 21.716], [7.161, 1.343, 14.408], [0.308, 4.173, 21.934], [7.314, 9.437, 24.007], [4.058, 0.776, 18.271], [3.536, 2.43, 25.404], [8.793, 2.436, 25.384], [10.086, 7.686, 25.751], [7.645, 0.689, 25.819], [10.042, 5.935, 23.796], [3.536, 5.931, 25.401], [4.788, 9.436, 23.82], [3.684, 7.598, 21.495], [2.264, 0.302, 19.124], [2.388, 7.68, 25.82], [6.036, 0.496, 22.25], [2.389, 4.181, 25.819], [4.832, 7.682, 25.777], [0.957, 0.681, 24.284], [5.54, 7.373, 17.44], [7.992, 2.97, 15.558], [0.957, 4.181, 24.282], [0.806, 10.495, 17.608], [2.388, 0.68, 25.824], [8.032, 3.453, 19.013], [8.793, 5.935, 25.384], [9.927, 2.418, 21.491], [5.948, 4.291, 22.186], [10.087, 4.182, 25.752], [0.917, 7.668, 22.067], [10.084, 0.686, 25.752], [4.832, 4.184, 25.778], [6.043, 7.858, 22.249], [4.789, 2.438, 23.821], [2.8, 9.974, 20.893], [8.911, 7.611, 21.67], [2.12, 7.897, 20.313], [1.774, 0.312, 14.912], [2.071, 2.43, 24.006], [7.33, 8.654, 20.818], [0.956, 7.682, 24.282], [8.792, 9.435, 25.384], [4.571, 9.547, 21.705], [7.316, 5.936, 24.005], [6.307, 6.572, 20.118], [8.502, 10.219, 21.105], [7.647, 7.685, 25.818], [6.201, 4.186, 24.302], [10.042, 9.436, 23.797], [2.023, 2.346, 19.3], [0.474, 0.77, 22.079], [5.933, 3.3, 15.758], [3.746, 5.032, 20.393], [7.001, 2.294, 10.581], [3.855, 4.794, 14.142], [0.819, 6.437, 19.688], [9.003, 5.997, 12.28], [3.849, 8.971, 16.483], [2.7, 8.719, 18.55], [0.05, 2.18, 12.775], [9.085, 3.103, 12.024], [8.151, 7.419, 16.719], [4.836, 0.821, 15.82], [10.261, 8.351, 17.853], [0.701, 3.977, 18.004], [5.948, 2.873, 19.452], [5.391, 1.943, 17.256], [6.619, 9.233, 15.346], [1.846, 6.459, 15.097], [5.328, 4.374, 12.026], [3.047, 2.766, 15.06], [9.335, 9.578, 15.825], [4.088, 3.334, 17.503], [6.987, 6.768, 18.348], [1.436, 3.078, 13.466], [7.283, 1.908, 17.422], [8.204, 8.131, 19.094], [5.826, 0.168, 13.987], [5.639, 9.435, 20.104], [8.881, 5.134, 19.855], [2.26, 7.482, 13.442], [0.345, 0.715, 15.854], [4.661, 1.439, 13.17], [4.91, 2.406, 11.138], [8.063, 4.83, 14.587], [4.171, 9.282, 13.902], [5.653, 5.681, 15.551], [8.241, 7.498, 14.226]]}, "structure_after_r2SCAN": {"cell_angstrom": [10.5, 10.5, 31.0], "elements": "O Si Si Si O O O Si O O O O O O O Si O O Si Si O O Si O O Si O O Si O Si O Si O Si O O O Si O O O O O Si Si O O O Si O O O O Si O O Si O O O O O Si O Si O Si Si Si O O O O Hf O O O Hf Hf O Hf O Hf Hf O O Hf O O O O Hf O O O O Hf Hf O O O Hf O O Hf O O O O Hf O Hf Hf O O Hf Hf Hf O O O O O O O O O Hf O O Hf Hf Hf Hf O O O O Hf O O O O O O O O O La O Nb O O O La La O Nb O Nb O La O O Nb O O O Nb O O O Nb O La O O La O", "tags": "000101011001010100111011011100010111100000010000100101010111101011000101121212111112222212121112122222221121222112121211212212111121221211222111111111111111111111111111111111111111", "positions_angstrom": [[7.743, 0.365, 5.509], [9.655, 6.299, 8.128], [7.18, 1.645, 6.384], [8.287, 6.27, 10.815], [1.966, 5.513, 5.711], [2.75, 4.154, 9.6], [10.245, 7.582, 7.343], [2.162, 8.556, 10.116], [0.929, 2.198, 10.922], [6.762, 8.245, 5.315], [7.498, 1.3, 7.962], [9.695, 0.418, 10.161], [8.402, 5.485, 7.478], [10.569, 0.354, 12.679], [0.429, 5.288, 8.05], [8.117, 8.656, 15.416], [3.124, 0.401, 6.736], [3.268, 7.054, 7.474], [10.147, 9.951, 11.393], [2.937, 5.708, 10.203], [7.802, 4.819, 10.282], [9.973, 4.476, 5.758], [4.335, 5.441, 12.615], [4.745, 7.018, 12.789], [5.882, 6.712, 7.302], [8.96, 6.164, 13.856], [7.114, 7.404, 10.977], [7.084, 9.885, 10.012], [1.796, 0.036, 7.606], [5.55, 1.588, 6.185], [4.544, 6.226, 8.06], [0.841, 9.046, 10.866], [3.195, 3.532, 8.152], [9.296, 6.77, 9.624], [8.287, 3.284, 10.488], [8.888, 9.054, 11.774], [1.111, 2.508, 16.251], [1.057, 1.199, 8.5], [6.973, 10.341, 8.511], [4.412, 6.795, 5.176], [4.245, 4.676, 7.678], [9.366, 8.758, 5.324], [4.045, 2.17, 8.261], [2.934, 5.418, 11.768], [7.913, 9.271, 5.904], [8.308, 4.665, 6.08], [7.144, 5.593, 5.277], [2.264, 9.379, 8.651], [6.831, 5.238, 17.745], [2.872, 6.86, 5.896], [5.365, 10.351, 8.153], [4.41, 6.25, 9.662], [7.734, 9.245, 7.553], [3.373, 8.756, 11.227], [6.051, 6.814, 5.69], [9.436, 2.871, 9.354], [7.751, 3.126, 6.054], [7.338, 8.98, 11.335], [1.981, 5.041, 15.963], [0.42, 9.843, 19.884], [10.462, 6.133, 14.43], [1.903, 3.441, 7.14], [9.676, 2.093, 14.58], [0.908, 4.65, 6.617], [1.953, 6.945, 9.853], [3.629, 8.263, 12.828], [0.64, 10.018, 6.635], [0.274, 8.526, 6.144], [4.538, 0.976, 7.303], [0.045, 1.71, 9.658], [1.712, 7.989, 5.506], [6.445, 9.729, 12.445], [3.676, 7.111, 15.562], [1.818, 6.484, 23.92], [3.733, 3.758, 19.381], [9.791, 2.989, 23.713], [1.254, 7.927, 16.235], [1.818, 9.985, 23.923], [5.805, 2.911, 21.478], [4.853, 6.554, 21.473], [3.92, 2.694, 20.959], [9.841, 6.523, 21.152], [7.814, 3.212, 21.015], [3.284, 9.984, 25.32], [5.948, 1.241, 24.218], [7.064, 2.992, 23.921], [4.536, 6.49, 23.736], [5.948, 8.238, 24.219], [9.794, 3.116, 19.461], [4.579, 1.238, 25.693], [8.98, 3.856, 17.015], [7.394, 4.741, 25.737], [9.923, 9.951, 21.631], [7.179, 1.451, 14.298], [0.088, 4.738, 21.873], [7.061, 9.99, 23.923], [3.932, 1.134, 18.169], [3.284, 2.983, 25.32], [8.541, 2.989, 25.301], [9.833, 8.239, 25.668], [7.393, 1.242, 25.736], [9.789, 6.488, 23.713], [3.283, 6.484, 25.318], [4.536, 9.989, 23.737], [3.488, 8.092, 21.447], [2.115, 0.746, 18.997], [2.136, 8.233, 25.736], [5.782, 1.053, 22.156], [2.136, 4.734, 25.736], [4.579, 8.235, 25.693], [0.704, 1.234, 24.201], [5.577, 7.626, 17.375], [7.972, 3.105, 15.425], [0.704, 4.734, 24.198], [0.572, 10.891, 17.559], [2.136, 1.233, 25.741], [7.912, 3.807, 18.909], [8.541, 6.488, 25.301], [9.746, 2.963, 21.457], [5.761, 4.838, 22.097], [9.834, 4.736, 25.669], [0.692, 8.2, 21.994], [9.831, 1.238, 25.669], [4.579, 4.737, 25.694], [5.853, 8.399, 22.14], [4.537, 2.991, 23.737], [2.662, 10.498, 20.784], [8.704, 8.124, 21.551], [1.926, 8.416, 20.292], [1.891, 0.346, 15.014], [1.819, 2.982, 23.922], [7.136, 9.136, 20.641], [0.703, 8.235, 24.198], [8.54, 9.988, 25.301], [4.409, 10.039, 21.625], [7.063, 6.489, 23.921], [6.189, 7.066, 20.039], [8.276, 10.719, 20.972], [7.394, 8.238, 25.735], [5.948, 4.74, 24.219], [9.789, 9.988, 23.713], [1.966, 2.815, 19.049], [0.258, 1.299, 22.008], [5.971, 3.373, 15.667], [3.688, 5.583, 20.132], [7.003, 2.336, 10.488], [4.027, 4.823, 14.071], [0.614, 6.983, 19.62], [9.019, 6.056, 12.232], [3.8, 9.173, 16.46], [2.485, 9.156, 18.468], [0.069, 2.289, 12.694], [9.077, 3.176, 11.936], [8.225, 7.578, 16.67], [4.904, 0.924, 15.803], [10.191, 8.682, 17.847], [0.597, 4.246, 17.722], [5.83, 3.216, 19.341], [5.389, 2.154, 17.227], [6.667, 9.369, 15.278], [1.788, 6.662, 15.042], [5.379, 4.498, 11.863], [3.102, 2.829, 14.971], [9.357, 9.737, 15.675], [4.139, 3.646, 17.3], [7.017, 7.041, 18.317], [1.478, 3.157, 13.362], [7.258, 2.096, 17.46], [8.052, 8.606, 18.942], [5.845, 0.258, 13.978], [5.444, 9.947, 19.996], [8.644, 5.69, 19.648], [2.24, 7.613, 13.376], [0.341, 0.855, 15.722], [4.65, 1.538, 13.153], [4.922, 2.489, 11.122], [8.022, 4.948, 14.497], [4.169, 9.389, 13.857], [5.544, 5.766, 15.655], [8.247, 7.613, 14.154]]}, "run_times": ["melt and quench of 2 cells with the learned potential PET-MAD, 64 runs (180 atoms): 2,250 to 5,180 s each on 4 vCPUs (AMD EPYC, Intel Xeon).", "r²SCAN relaxation, 128 runs (180 atoms): 137 to 967 s each on 16 vCPUs (AMD EPYC, Intel Xeon).", "HSE06 single point, 4 runs (180 atoms): 591 to 1,078 s each on 16 vCPUs (AMD EPYC, Intel Xeon)."]}